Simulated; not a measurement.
{"formula": "Hf2ZrAuN", "space_group": "P4/mmm", "property": "optical response and colour of a metal", "method": {"name": "r²SCAN", "program": "dft", "known_error": "In our tests on 21 metals, its reflectance near 633 nm missed the measured one by 4 percentage points in the median, but by 19 to 28 in copper, TiN and AuAl₂, and in an earlier test by 38 in VN."}, "notes": ["The spectrum is that of independent particles, without local fields or spin–orbit coupling. The free electrons' damping isn't calculated, but taken as 0.1 eV. The transitions between bands are smeared by 0.1 eV, and their lifetimes, which would smooth peaks and dips, are left out.", "A reflectance is a flat surface's at normal incidence, and the colour is that of its mirror reflection in daylight. They and ε are means over polarisations. The film is free-standing and has that mean ε, and the sunlight is AM1.5G. The sphere is far smaller than the wavelength, and a value for a range is a mean over photon energy.", "r²SCAN puts the filled d bands of Au too high, so any transitions from them begin too low, in a true metal by some tenths of an eV.", "The lowest plasmon is taken as the first energy at which ε₁ rises through zero with an ε₂ under 2, or under 5 if that zero is sharp. The strongest peak of energy loss can lie far higher."], "structure": {"cell": {"a": 4.388, "c": 4.442}, "sites": [["Hf", "2e", 0, 0.5, 0.5], ["Zr", "1a", 0, 0, 0], ["Au", "1c", 0.5, 0.5, 0], ["N", "1b", 0, 0, 0.5]], "relaxed_in": "r²SCAN", "starting_structure": "a calculated one from the Alexandria database"}, "values": {"unscreened_plasma_energy_of_free_electrons_eV": 3.96, "least_unscreened_plasma_energy_over_polarisations_eV": 3.83, "polarisation_of_plasmon_and_onset": "none, as they are those of the mean ε", "lowest_plasmon_eV": 3.88, "interband_onset_eV": null, "width_of_clear_window_above_plasmon_eV": 0.0, "reflectance_percent": {"450 nm": 54, "550 nm": 53, "633 nm": 49, "650 nm": 49}, "permittivity_at_633_nm": {"ε1": 11, "ε2": 21}, "interband_ε2": {"0.5 eV": 2.9, "0.75 eV": 14, "1 eV": 23, "1.25 eV": 22, "1.5 eV": 16, "2 eV": 21, "3 eV": 17, "5 eV": 7.3}, "colour_CIELAB": {"L*": 78, "a*": -2, "b*": -2, "C*": 3}, "sunlight_absorbed_by_an_opaque_piece_percent": 49, "daylight_through_a_10_nm_film_percent": 19, "width_of_hyperbolic_range_eV": 0.0, "absorption_of_a_small_sphere_in_water_um2_per_um3": {"400 to 700 nm": 12, "700 to 1350 nm": 5.3}, "mean_interband_ε2_from_800_to_2500_nm": 17}, "ground_state": {"method": "r²SCAN", "program": "dft", "energy_above_hull_meV_per_atom": 103, "magnetic_order": "none"}, "notes_on_the_results": {"notes": ["The free electrons' plasma energy is 3.96 eV (3.8 across c and 4.2 along c). The mean ε₁ first rises through zero at 0.66 eV, but with an ε₂ of 15 that is too damped to count as a plasmon. The lowest zero that is sharp, or has little loss, is the plasmon at 3.88 eV. By axis, the lowest plasmons are: 3.87 eV (a zero at 0.65 eV is too damped) across c and 3.88 eV (a zero at 0.69 eV is too damped) along c.", "Up to 8 eV, the mean ε₂ of the transitions between bands has local peaks of 22 at 1.1 eV, 24 at 2.2 eV, 9.1 at 4.8 eV and 11 at 6.8 eV. It is already over 1 at 0.3 eV, the lowest energy that is looked at, so no onset is given. It is over 1 at the plasmon, so no clear window, in which it would stay under 1, opens there.", "Between 0.5 and 5 eV, a small sphere of it in water absorbs with its most prominent peak at 3.72 eV, where its cross-section for each volume is 75 μm² per μm³ and ε is −2.1 + 4.9i. The sphere's plasmon needs ε₁ near −3.5 and a small ε₂.", "From 2.48 eV to 2.81 eV, ε₁ is negative for one polarisation and positive for another, and that is the widest of several such stretches. But to count as hyperbolic it has to be larger in size than ε₂ in both, and no such range is 0.05 eV wide. Within that stretch it comes nearest at 2.68 eV, where ε is 2.3 + 19i across c and −4.3 + 19i along c."]}, "run_times": {"this_property": ["r²SCAN single point with independent-particle optics (5 atoms, 686 k-points, 86 bands, k·p interpolation between the k-points): 50 s on 4 vCPUs (AMD EPYC)."]}}